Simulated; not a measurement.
{"formula": "GaSb", "space_group": "F-43m", "property": "a dopant's or impurity's charge states, levels and formation energy", "of": {"defect": "Sn on Ga's site"}, "series": ["Guests on Ga's site in GaSb (F-43m)", "Sn on Ga's site in different crystals"], "results": {"r²SCAN+rVV10": {"method": {"name": "r²SCAN+rVV10 supercell at one k-point, searched from several starting structures in PBEsol, corrected for its size, and set against HSE06's band edges, with the energies of the states that are stable or nearly so from a larger supercell of 128 atoms at four k-points", "program": "VASP 6.6.1 for the supercells and the alignment of the band edges, and our DFT code for the host's permittivities, gap in HSE06 and competing phases, with our own scripts for the search, the relaxations and the size correction", "known_error": "As it's run here, 16 levels of single donors were 0.12 eV from measured ones on average, or 39% of their mean depth. It gave no value for 4 more, which may be the harder ones. The tests of the method as it's run here weren't blind: the calculation, and our rules for which values count, were refined after results on those cases had been seen, though nothing was fitted to them. With earlier builds and no larger supercell, a blind test missed our pass mark on 20 donors, whose depths were 0.15 eV from measured ones on average (75% of the mean depth). Formation energies were checked only for 8 interstitial 3d metals in Si, and were 0.43 eV (16%) from measured ones on average, and mostly too low.", "formation_energies": "They are VASP's, all lowered by 0.02 eV, which is our DFT code's difference from it on single points at a charge of +1, each with its own elements. That is because VASP's PAW files here are lighter."}, "values": {"host_band_gap_in_HSE06_eV": 0.88, "stable_charges": [1, 0], "transition_levels": [{"charges": "+1/0", "rests_on": "a hydrogen-like model with r²SCAN's band mass", "above_valence_band_eV": 0.88, "below_conduction_band_eV": 0.0, "kind": "shallow donor"}], "formation_energy_with_fermi_level_at_valence_band_top_eV": {"+1": -0.07, "0": 0.81}, "formation_energy_with_fermi_level_in_mid_gap_eV": 0.37, "growth_for_these_energies": {"favours_the_defect": "most", "chemical_potentials_from_elements_at_0_K_eV": {"Sn": -0.01, "Ga": -0.42}, "in_equilibrium_with": ["elemental Sb", "solid Sn₄Sb₃ (structure by analogy)"]}}, "bader_charges": {"method": "Bader's partition of r²SCAN+rVV10's density in our DFT code, on VASP's structures and spins, in units of e. They are usually much smaller than formal charges.", "by_the_cell's_charge": {"+1": {"guest": 0.38, "atom_that_it_replaces": 0.37, "nearest_neighbours": [{"element": "Sb", "count": 4, "mean_charge": -0.34, "in_the_perfect_crystal": -0.37}]}}}, "second_code": {"method": "Our DFT code repeated the stable states in r²SCAN+rVV10 as single points on VASP's structures and spins, with its own PAW files and its own energies of the elements. It then searched each for a lower electronic state, with the spin free and the atoms held. The structures, the band edges, any change in a larger supercell and any hydrogen-like estimate are taken from the first calculation, so those aren't checked.", "formation_energy_from_the_elements_in_mid_gap": {"VASP_eV": 0.8, "dft_eV": 0.78, "difference_as_percent": -2.4}, "search_by_charge": {"+1": "It found no state more than 0.05 eV lower."}}}, "HSE06": {"method": {"name": "HSE06 supercell at one k-point, with the atoms relaxed from where r²SCAN+rVV10 left them after a search in PBEsol, and corrected for its size, with r²SCAN+rVV10's changes of energy in a larger supercell of 128 atoms at four k-points", "program": "Our DFT code, after the semilocal runs in VASP 6.6.1, with our own scripts for the search, the relaxations and the size correction", "known_error": "As it's run here, 19 levels of single donors were 0.10 eV from measured ones on average, or 32% of their mean depth. It gave no value for 1 more, which may be the harder ones. The tests of the method as it's run here weren't blind: the calculation, and our rules for which values count, were refined after results on those cases had been seen, though nothing was fitted to them. With an earlier build of VASP, no larger supercell and the atoms held, a blind test missed our pass mark on 20 donors, whose depths were 0.13 eV from measured ones on average (59% of the mean depth)."}, "values": {"host_band_gap_eV": 0.88, "stable_charges": [1, 0], "transition_levels": [{"charges": "+1/0", "rests_on": "a hydrogen-like model with r²SCAN's band mass", "above_valence_band_eV": 0.88, "below_conduction_band_eV": 0.0, "kind": "shallow donor"}]}}, "DD-RSH-CAM": {"method": {"name": "DD-RSH-CAM supercell at one k-point, with the atoms relaxed from where r²SCAN+rVV10 left them after a search in PBEsol, and corrected for its size, with r²SCAN+rVV10's changes of energy in a larger supercell of 128 atoms at four k-points", "program": "Our DFT code, after the semilocal runs in VASP 6.6.1, with our own scripts for the search, the relaxations and the size correction", "known_error": "As it's run here, 20 levels of single donors were 0.15 eV from measured ones on average, or 50% of their mean depth, and mostly too deep. The tests of the method as it's run here weren't blind: the calculation, and our rules for which values count, were refined after results on those cases had been seen, though nothing was fitted to them. With an earlier build of VASP, no larger supercell and the atoms held, a blind test missed our pass mark on 17 donors, whose depths were 0.19 eV from measured ones on average (79% of the mean depth)."}, "values": {"host_band_gap_eV": 1.01, "stable_charges": [1, 0], "transition_levels": [{"charges": "+1/0", "rests_on": "a hydrogen-like model with r²SCAN's band mass", "above_valence_band_eV": 1.01, "below_conduction_band_eV": 0.0, "kind": "shallow donor"}]}}}, "formation_energy_from_the_elements_in_mid_gap": {"about": "The guest comes from its element at 0 K, and any atom that it replaces returns to its own, so no compound limits their chemical potentials. The Fermi level is in the middle of HSE06's gap, and each method has its own lowest charge there. The elements have r²SCAN's structures and magnetic orders in each method, but for weak moments and moves worth under 0.05 eV, and any change that r²SCAN found in a larger supercell is added in each. Unless it's noted otherwise, the r²SCAN and rev-vdW-DF2 values are VASP's, shifted by our DFT code's difference from it on single points in r²SCAN. The HSE06 value comes from the same code and supercells as its levels, with no dispersion forces. The rev-vdW-DF2 value comes from single points in VASP on r²SCAN's structures and spins, at each charge within 0.5 eV of the lowest in r²SCAN. HSE06's and rev-vdW-DF2's formation energies haven't been checked against measurements.", "r²SCAN+rVV10": {"program": "VASP, shifted towards our DFT code", "charge": 1, "energy_eV": 0.78}, "HSE06": {"program": "our DFT code", "charge": 1, "energy_eV": 0.89, "by_charge_with_fermi_level_at_valence_band_top_eV": {"+1": 0.45}}, "rev-vdW-DF2": {"program": "VASP, shifted towards our DFT code", "charge": 1, "energy_eV": 0.8}, "agreement": {"on_the_sign": "they agree", "spread_eV": 0.11, "spread_as_percent_of_the_mean_size": 13}}, "explaining_quantities": {"about": "These are for the first supercell, and the charges that came out stable, except those whose energy is only an estimate. Each functional relaxes from the last one's structure, and stops once it's predicted to gain under 8 meV more (16 in r²SCAN, after its first step), so distances may be a few hundredths of an Å off its own minimum, or still the last one's. One k-point can split bonds that should be equal, by as much as 6% for a soft centre in a narrow gap, and so a splitting of that size doesn't show a real distortion. A guest's move off its site may be false too. Orbitals are Kohn–Sham ones at the supercell's one k-point, which misses the band edges, and count from that functional's own valence-band top with no correction for the cell's charge, so they aren't transition levels. The nearest atoms needn't all be bonded.", "host_band_edges_on_r²SCAN+rVV10's_structure_with_the_mean_potentials_aligned": {"r²SCAN+rVV10": {"valence_band_top_eV": 0.0, "conduction_band_bottom_eV": 0.5}, "HSE06": {"valence_band_top_eV": -0.2, "conduction_band_bottom_eV": 0.67}}, "host_static_permittivity_in_r²SCAN_principal_values": [16.3, 16.3, 16.3], "r²SCAN+rVV10": {"moments_and_shares": "within VASP's atomic spheres", "nearest_atoms_of_the_replaced_atom_Å": {"Sb": [2.64, 2.64, 2.64, 2.64]}, "by_charge": {"+1": {"no_atom_moved_in_this_functional": true, "nearest_atoms_Å": {"Sb": [2.8, 2.8, 2.8, 2.8]}, "guest_off_its_site_Å": 0.05, "largest_move_of_a_host_atom_Å": 0.19, "the_cell's_moment_μB": 0, "highest_filled_orbital": {"eV": -0.19, "percent_on_the_guest": 1}, "lowest_empty_orbital": {"eV": 1.07, "percent_on_the_guest": 12}}}}, "HSE06": {"moments_and_shares": "Hirshfeld's and Voronoi's, in our DFT code", "nearest_atoms_of_the_replaced_atom_Å": {"Sb": [2.64, 2.64, 2.64, 2.64]}, "by_charge": {"+1": {"nearest_atoms_Å": {"Sb": [2.78, 2.78, 2.78, 2.78]}, "guest_off_its_site_Å": 0.04, "largest_move_of_a_host_atom_Å": 0.17, "the_cell's_moment_μB": 0, "highest_filled_orbital": {"eV": -0.26, "percent_on_the_guest": 1}, "lowest_empty_orbital": {"eV": 1.47, "percent_on_the_guest": 9}}}}, "DD-RSH-CAM": {"moments_and_shares": "Hirshfeld's and Voronoi's, in our DFT code", "nearest_atoms_of_the_replaced_atom_Å": {"Sb": [2.64, 2.64, 2.64, 2.64]}, "by_charge": {"+1": {"nearest_atoms_Å": {"Sb": [2.77, 2.77, 2.78, 2.78]}, "guest_off_its_site_Å": 0.04, "largest_move_of_a_host_atom_Å": 0.17, "the_cell's_moment_μB": 0, "highest_filled_orbital": {"eV": -0.23, "percent_on_the_guest": 1}, "lowest_empty_orbital": {"eV": 1.45, "percent_on_the_guest": 10}}}}}, "structure": {"host": {"relaxed_in": "r²SCAN+rVV10", "relaxed_by": "our DFT code", "cell": {"a": 6.105}, "sites": [["Ga", "4a", 0, 0, 0], ["Sb", "4c", 0.25, 0.25, 0.25]], "starting_structure": "a calculated one from the Materials Project"}, "defect_in_r²SCAN+rVV10": {"supercell_vectors_Å": [[9.157, 0.0, -9.157], [0.0, 9.157, -9.157], [9.157, 9.157, 0.0]], "the_16_nearest_atoms_from_the_guest_by_charge_Å": {"+1": [["Sb", -1.6, -1.65, 1.59], ["Sb", 1.59, -1.65, -1.6], ["Sb", 1.63, 1.58, 1.63], ["Sb", -1.64, 1.57, -1.64], ["Ga", 3.08, 3.04, -0.03], ["Ga", -0.03, 3.04, 3.08], ["Ga", 0.02, 3.04, -3.09], ["Ga", -3.09, 3.04, 0.02], ["Ga", -3.08, -0.02, 3.07], ["Ga", 3.07, -0.02, -3.08], ["Ga", 3.08, -0.09, 3.09], ["Ga", -3.09, -0.09, -3.09], ["Ga", 3.07, -3.12, 0.03], ["Ga", 0.03, -3.12, 3.07], ["Ga", -3.07, -3.12, -0.04], ["Ga", -0.04, -3.12, -3.08]]}}}, "notes": {"on all the methods": ["Charges from +1 to −1 were calculated, in a supercell of 54 atoms whose images lie 12.9 Å apart. There, at one mean-value k-point, away from Γ, VASP relaxed 35 defect structures with PBEsol, and then, with r²SCAN+rVV10, the best at each charge that the defect held. A relaxation stops, often at its first step in the second functional, once it is predicted to gain under 4 meV more in the first or 8 meV in the second (16 after its first step), and that gain is counted. One that runs out of steps may have up to 50 meV left. The size correction (after Kumagai and Oba) uses a static permittivity of 16.3. Across a direct gap of only 0.53 eV that permittivity may be too large, and so the correction too small. Of the structures in PBEsol, 20 began from random distortions, at charges of +1, 0 and −1. Where PBEsol left other forms near the best there, the lowest few were relaxed in r²SCAN+rVV10 too. Last, three in PBEsol began from the best structure of a nearby charge. That stage found no clearly lower state that is counted.", "Only the nearest neighbours are listed, so longer bonds may be left out.", "Every value leaves out spin–orbit coupling, which in r²SCAN+rVV10 narrows the host's gap by 0.22 eV (42%).", "The host was relaxed with its symmetry kept. On a coarser k-mesh that both codes took, VASP's gap with the supercell's PAW files differs from our DFT code's in HSE06 by +0.007 eV (+0.8%), and in DD-RSH-CAM by +0.060 eV (+5.9%). The conduction-band bottom is set by our DFT code's gap, so depths below it from VASP's cells would change by as much against VASP's own.", "DD-RSH-CAM's share of exact exchange comes from the electronic permittivity in r²SCAN, and wasn't made self-consistent. Fitted to the screening in the random-phase approximation on r²SCAN's bands, its inverse range is 1.16 Å⁻¹.", "The search can still miss a lower structure. In 91 settled defects of a random sample, twelve further random starting structures at each charge that they held lowered the least energy at some Fermi level by over 0.1 eV in 11, in r²SCAN's first supercell. The median of those falls was 0.4 eV (17% of the gap), and the largest 1.9 eV. Counting unstable charges too, 27 of 424 states fell by over 0.1 eV. This record's values include no such further random structures.", "To scale any error here, 0.1 eV is 11% of this crystal's gap in HSE06. The tests and other runs of ours that the methods' notes cite mostly used earlier builds of the programs."], "on r²SCAN+rVV10": ["Aligned by the mean electrostatic potential, HSE06's valence-band top lies 0.20 eV below r²SCAN+rVV10's, and its conduction-band bottom 0.18 eV above r²SCAN+rVV10's, whose gap is 0.50 eV with the supercell's settings. Unless it is said below, a deep level stays put while those edges move, so its depth changes by that edge's shift.", "With r²SCAN+rVV10, VASP also relaxed the states that are stable or nearly so in a larger supercell, of 128 atoms whose images lie 17.3 Å apart, and corrected them likewise. That changed their energies by 0.00 eV at +1. In that cell they and the perfect crystal were last relaxed with four k-points in place of one, which by itself changed their energies by up to 0.01 eV. The results include those changes, while the structures are the first cell's. Any other charge takes the change of the nearest one that was repeated. Counting from the valence-band top, the first cell alone gave (+1/0) shallow, under 0.01 eV from the conduction-band bottom by a hydrogen-like model.", "The level (+1/0) is shallow: no deeper state of its electron was found by a search that began in PBEsol, and a hydrogen-like model with a calculated band mass of 0.056 free-electron masses binds it by under 0.01 eV. No negative state was found to be stable in the gap (though the crossing (+1/−1) lies only 0.24 eV inside the conduction band).", "At a charge of +1, it has 4 Sb at 2.80 Å, where Ga had 4 Sb at 2.64 Å.", "At a charge of −1 it or the atoms near it can rearrange, but the best such structure that was found misses being stable by 0.48 eV where it comes nearest: it has 3 Sb at 2.83 Å and 3 Ga at 3.20 to 3.26 Å, where Ga had 4 Sb at 2.64 Å (of which 1 Sb is now 3.81 Å away), and lies 1.7 Å off the site.", "With the Fermi level less than 0.07 eV above the valence-band top its energy is below zero, so it would form until it had pushed the Fermi level back.", "The chemical potentials rest on energies at 0 K in r²SCAN+rVV10, by our DFT code, of the elements, the host and any competing phases, each relaxed within its symmetry and searched for lower magnetic states in small cells. Those phases were picked from lists of known and predicted crystals by earlier calculations and learned potentials' estimates, so one may have been missed. Unmeasured cells that seem to be only the host with a little of the guest weren't counted.", "The potentials depend on a compound of which our lists have no measured structure. If it isn't really so stable, the defect would usually cost less."], "on HSE06": ["Our DFT code then relaxed the perfect cell and three of the defect's structures in HSE06, on the same lattice but without dispersion forces. The perfect cell's atoms hardly moved. The valence-band top is the perfect cell's highest level, moved by HSE06's step from its k-point to the true top, and the gap of 0.9 eV is HSE06's by our DFT code.", "At each structure's end our DFT code searched for a lower electronic state, with the net spin free. The atoms were held in that search, so it can miss a state that is lower only once they have moved. For the states that count it found none more than 0.03 eV lower.", "With r²SCAN+rVV10, VASP also relaxed the states that are stable or nearly so in a larger supercell, of 128 atoms whose images lie 17.3 Å apart, and corrected them likewise. That changed their energies by 0.00 eV at +1. In that cell they and the perfect crystal were last relaxed with four k-points in place of one, which by itself changed their energies by up to 0.01 eV. HSE06 wasn't run in that cell, and its energies at those charges are given the same changes. Any other charge takes the change of the nearest one that was repeated.", "As the Fermi level rises through the gap, the defect's charge goes from +1 to 0. (+1/0) is shallow: no deeper state of its electron was found, and a hydrogen-like model with a calculated band mass of 0.056 free-electron masses binds it by under 0.01 eV. No negative state was found to be stable in the gap (though the crossing (+1/−1) lies only 0.26 eV inside the conduction band).", "Counting from the valence-band top, the study from r²SCAN+rVV10's energies, in the same gap, has (+1/0) shallow, under 0.01 eV from the conduction-band bottom by a hydrogen-like model.", "At a charge of +1, it has 4 Sb at 2.78 Å, where Ga had 4 Sb at 2.64 Å.", "At a charge of −1 it can rearrange, but the best such structure that was found misses being stable by 0.52 eV where it comes nearest: it has 3 Sb at 2.81 Å and 3 Ga at 3.23 to 3.27 Å, where Ga had 4 Sb at 2.64 Å (of which 1 Sb is now 3.73 Å away), and lies 1.7 Å off the site.", "The defect's own relaxation in HSE06 gained 0.00 eV at +1, 0.02 eV at 0 and 0.02 eV at −1.", "A shallow level's depth isn't the hybrid's own, since the model takes the mass and permittivity that the study in r²SCAN used."], "on DD-RSH-CAM": ["Our DFT code then relaxed the perfect cell and three of the defect's structures in DD-RSH-CAM, on the same lattice but without dispersion forces. The perfect cell's atoms hardly moved. The valence-band top is the perfect cell's highest level, moved by DD-RSH-CAM's step from its k-point to the true top, and the gap of 1.0 eV is DD-RSH-CAM's by our DFT code. DD-RSH-CAM's share of exact exchange falls from 100% at short range to 7% at long range, which is the inverse of the crystal's electronic permittivity, and is half way between at 0.4 Å.", "At each structure's end our DFT code searched for a lower electronic state, with the net spin free. The atoms were held in that search, so it can miss a state that is lower only once they have moved. For the states that count it found none more than 0.03 eV lower.", "With r²SCAN+rVV10, VASP also relaxed the states that are stable or nearly so in a larger supercell, of 128 atoms whose images lie 17.3 Å apart, and corrected them likewise. That changed their energies by 0.00 eV at +1. In that cell they and the perfect crystal were last relaxed with four k-points in place of one, which by itself changed their energies by up to 0.01 eV. DD-RSH-CAM wasn't run in that cell, and its energies at those charges are given the same changes. Any other charge takes the change of the nearest one that was repeated.", "As the Fermi level rises through the gap, the defect's charge goes from +1 to 0. (+1/0) is shallow: no deeper state of its electron was found, and a hydrogen-like model with a calculated band mass of 0.056 free-electron masses binds it by under 0.01 eV. No negative state was found to be stable in the gap (though the crossing (+1/−1) lies only 0.04 eV inside the conduction band).", "Counting from the valence-band top, the study from r²SCAN+rVV10's energies, in HSE06's gap of 0.9 eV, has (+1/0) shallow, under 0.01 eV from the conduction-band bottom by a hydrogen-like model.", "At a charge of +1, it has 4 Sb at 2.78 Å, where Ga had 4 Sb at 2.64 Å.", "At a charge of −1 it can rearrange, but the best such structure that was found misses being stable by 0.08 eV where it comes nearest: it has 3 Sb at 2.82 Å and 3 Ga at 3.22 to 3.26 Å, where Ga had 4 Sb at 2.64 Å (of which 1 Sb is now 3.69 Å away), and lies 1.7 Å off the site.", "The defect's own relaxation in DD-RSH-CAM gained 0.00 eV at +1, 0.02 eV at 0 and 0.03 eV at −1.", "A shallow level's depth isn't the hybrid's own, since the model takes the mass and permittivity that the study in r²SCAN used."]}, "run_times": ["HSE06 single point, with a search for lower states, in our DFT code (54 atoms): 175 s on 8 vCPUs (AMD EPYC).", "HSE06 relaxation, with a search for lower states, in our DFT code, 4 runs (54 atoms): 77 to 1,138 s each on 8 vCPUs (AMD EPYC, Intel Xeon).", "HSE06 band edges of the host in our DFT code (2 atoms): 7 s on 16 vCPUs (AMD EPYC).", "DD-RSH-CAM single point, with a search for lower states, in our DFT code (54 atoms): 216 s on 8 vCPUs (AMD EPYC).", "DD-RSH-CAM relaxation, with a search for lower states, in our DFT code, 4 runs (54 atoms): 134 to 587 s each on 8 vCPUs (AMD EPYC).", "DD-RSH-CAM band edges of the host in our DFT code (2 atoms): 6 s on 16 vCPUs (AMD EPYC).", "HSE06 single point of a reference in our DFT code, 2 runs (2 to 4 atoms): 12 to 23 s each on 8 vCPUs (AMD EPYC).", "r²SCAN+rVV10 single point, with a search for lower states, in our DFT code, 2 runs (54 atoms): 37 to 44 s each on 8 vCPUs (AMD EPYC).", "r²SCAN+rVV10 single point of a reference in our DFT code, 2 runs (2 to 4 atoms): 6 to 7 s each on 8 vCPUs (AMD EPYC, Intel Xeon)."]}